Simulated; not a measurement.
{"formula": "Dy2B4C", "space_group": "Immm", "property": "orbital make-up of the electronic states", "method": {"name": "r²SCAN, with Löwdin's projections of the states", "program": "our DFT code", "known_error": "In our tests on 61 crystals, our DFT code and VASP agreed within 0.05 eV on a centre and 1 point on a share nine times in ten, but another choice of orbitals often changes a share by 10 to 60% of itself, and typically moves a centre by 0.1 eV, or by 0.3 for an early metal's d and 0.7 for a metal's p."}, "notes": ["Our DFT code projects the states on free atoms' orbitals, made orthogonal by Löwdin's method, and our own script averages over energy, so counts and shares are approximate.", "A shell's centre is the mean energy of the middle 80% of its filled states, over all its element's atoms, and its marks are the means around their 10% and 90% points. Its count includes its share of the bonds, so a formally empty shell has one too.", "Energies are from the Fermi level, and states are counted down to −17 eV. A shell may have gaps between its marks, so its centre is a mean and needn't be a level. Weight in a distant band can pull a mark far out, and the centre too.", "Densities of states are of both spins, and are converged to about 5%, except beside narrow peaks and in dips. Those at the Fermi level are averaged over about 0.1 eV, so beside a steep edge they take in its tail.", "The rest of the states lies in shells that aren't named, such as most elements' outer s, or in no orbital, as between the atoms. Most metals' empty p shells aren't projected on, so their neighbours' counts and shares take in part of that weight.", "The d shell of Dy is wide enough to take in part of the neighbours' states, so its weight in the filled states and at the Fermi level can be too high.", "The remaining notes are on the crystal's structure and ground state.", "Dy is calculated as trivalent, with its 4f electrons held in the core, so their moment and levels are left out. Its PAW file is pslibrary's, regenerated with an added f projector that was set by agreement with VASP."], "values": {"filled_shells": {"Dy 5d": {"electrons_per_atom": 2.0, "centre_eV": -3.42, "lower_mark_eV": -10.1, "upper_mark_eV": -0.6}, "B 2p": {"electrons_per_atom": 2.4, "centre_eV": -3.95, "lower_mark_eV": -8.8, "upper_mark_eV": -1.3}, "C 2p": {"electrons_per_atom": 3.3, "centre_eV": -4.7, "lower_mark_eV": -9.4, "upper_mark_eV": -1.1}}, "states_at_the_fermi_level_per_eV_per_atom": 0.22, "mean_states_per_eV_per_atom_in_ranges_from_the_fermi_level": {"−1.5 to 0 eV": 0.26, "−0.3 to 0 eV": 0.22, "0 to 0.3 eV": 0.17, "0 to 1.5 eV": 0.17}, "shares_at_the_fermi_level_percent": {"Dy 5d": 47, "B 2p": 37, "C 2p": 11, "the rest": 5}, "states_at_the_fermi_level_per_eV_per_atom_of_its_element": {"Dy 5d": 0.35, "B 2p": 0.14, "C 2p": 0.17}}, "structure": {"cell": {"a": 3.274, "b": 6.57, "c": 7.534}, "sites": [["Dy", "4i", 0, 0, 0.234], ["B", "4g", 0, 0.3656, 0], ["B", "4h", 0, 0.2734, 0.5], ["C", "2b", 0, 0.5, 0.5]], "relaxed_in": "r²SCAN", "starting_structure": "a calculated one from the Materials Project"}, "ground_state": {"method": "r²SCAN", "program": "our DFT code", "energy_above_hull_meV_per_atom": 0, "magnetic_order_without_4f_moments": "none"}, "notes_on_the_results": {"notes": ["Within 1.5 eV of the Fermi level the density of states, per eV and atom and averaged over about 0.1 eV, is highest (0.34) at −0.95 eV. Within 1.5 eV of the Fermi level it is lowest (0.12) at +0.50 eV."]}, "run_times": {"this_property": ["Our DFT code, r²SCAN single point with density of states (7 atoms, 12×12×12 k-mesh, 22×22×22 k-mesh for the density of states): 24 s on 16 vCPUs (AMD EPYC)."]}}